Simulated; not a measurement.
{"formula": "Pd14CuSi", "space_group": "Amm2", "property": "electric field gradients and quadrupole couplings", "method": {"name": "r²SCAN", "program": "our DFT code", "known_error": "In our tests on 74 crystals, 83 quadrupole couplings of various elements lay typically 10% from the measured ones, and within 25% four times in five, though small ones can be far off."}, "notes": ["The gradients are for atoms at rest. Vzz is the tensor's principal value of largest size. A coupling is the size of eQVzz/h, for the isotope's tabulated quadrupole moment Q (Stone, IAEA, INDC(NDS)-0833, 2021). A site's number counts its element's sites in the structure's order."], "caution": "Some of these results are doubtful; see the notes after them.", "values": {"sites": {"Pd1": {"Vzz_1e21_V_per_m2": 2.96, "asymmetry": 0.59, "isotope": "105Pd", "quadrupole_coupling_size_MHz": 47.2, "highest_NQR_line_MHz": 13.4}, "Pd2": {"Vzz_1e21_V_per_m2": -1.78, "asymmetry": 0.57, "isotope": "105Pd", "quadrupole_coupling_size_MHz": 28.5, "highest_NQR_line_MHz": 8.09}, "Pd3": {"Vzz_1e21_V_per_m2": 0.68, "asymmetry": 0.64, "isotope": "105Pd", "quadrupole_coupling_size_MHz": 10.8, "highest_NQR_line_MHz": 3.04}, "Pd4": {"Vzz_1e21_V_per_m2": -1.05, "asymmetry": 0.23, "isotope": "105Pd", "quadrupole_coupling_size_MHz": 16.7, "highest_NQR_line_MHz": 4.95}, "Pd5": {"Vzz_1e21_V_per_m2": 2.33, "asymmetry": 0.33, "isotope": "105Pd", "quadrupole_coupling_size_MHz": 37.2, "highest_NQR_line_MHz": 10.9}, "Pd6": {"Vzz_1e21_V_per_m2": 4.96, "asymmetry": 0.06, "isotope": "105Pd", "quadrupole_coupling_size_MHz": 79.2, "highest_NQR_line_MHz": 23.8}, "Pd7": {"Vzz_1e21_V_per_m2": 4.05, "asymmetry": 0.33, "isotope": "105Pd", "quadrupole_coupling_size_MHz": 64.6, "highest_NQR_line_MHz": 19.0}, "Cu": {"Vzz_1e21_V_per_m2": 2.17, "asymmetry": 0.02, "Vzz_axis": "along b", "isotope": "63Cu", "quadrupole_coupling_size_MHz": 11.5, "highest_NQR_line_MHz": 5.77}, "Si": {"Vzz_1e21_V_per_m2": -1.63, "asymmetry": 0.52}}}, "structure": {"cell": {"a": 8.867, "b": 5.728, "c": 9.226}, "sites": [["Pd", "2a", 0, 0, 0], ["Pd", "2a", 0, 0, 0.4947], ["Pd", "4c", 0.2458, 0, 0.6768], ["Pd", "4c", 0.2473, 0, 0.1875], ["Pd", "4d", 0, 0.2522, 0.2514], ["Pd", "4e", 0.5, 0.2487, 0.6495], ["Pd", "8f", 0.2751, 0.2618, 0.4306], ["Cu", "2b", 0.5, 0, 0.3896], ["Si", "2b", 0.5, 0, 0.8673]], "relaxed_in": "r²SCAN", "starting_structure": "a guess, made by putting other elements into a known structure and scaling its cell"}, "ground_state": {"method": "r²SCAN", "program": "our DFT code", "energy_above_hull_meV_per_atom": 55, "magnetic_order": "none"}, "notes_on_the_results": {"notes": ["By Löwdin's projections, Cu's d orbitals hold 9.77 electrons, and dxy + dx²−y² − (dxz + dyz)/2 − dz² is +0.04, with z along the axis of Vzz. These counts move charge from anions to cations, so they compare only between sites with like neighbours, and to about 0.03 electron. A positive imbalance makes Vzz more positive, but uneven p orbitals, which aren't counted, often outweigh it.", "The gradient at Pd1, Pd2, Pd3, Pd4, Pd5, Pd6 and Pd7 is what is left of large parts that cancel. In our repeats of gradients over 0.3 × 10²¹ V/m² that passed our other checks, our DFT code's and VASP's sizes differed by over a quarter at 3 of 36 sites of Pd and 12 of 55 of Pt.", "At Pd1, Pd2, Pd3, Pd4, Pd5, Pd6, Pd7 and Si, a coarser mesh of k-points may change the gradient by up to a quarter, or by 0.04 × 10²¹ V/m² where it is small.", "The remaining notes are on the crystal's structure and ground state.", "The crystal's relaxation moved far from the starting structure."]}, "run_times": {"this_property": ["Our DFT code, r²SCAN single point with electric field gradients, 2 runs (16 atoms): 26 s (384 k-points) and 1.8 min (864 k-points) on 16 vCPUs (Intel Xeon).", "Our DFT code, r²SCAN single point (16 atoms, 1,008 k-points): 2.4 min on 16 vCPUs (Intel Xeon).", "Together these used 74 vCPU-minutes."]}}